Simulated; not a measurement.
{"material": "amorphous Ta₅₇Hf₄₃ oxide", "family": "amorphous high-κ oxides", "design": {"base": "Ta", "second": "Hf", "second_percent": 43, "third": null, "third_percent": 0, "fourth": null, "fourth_percent": 0, "nitrogen": 0}, "nominal_atomic_percent": {"Hf": 13.09, "O": 69.56, "Ta": 17.35}, "method": "One cell of this glass, which learned potentials quenched from the melt and DFT then relaxed. One cell's values scatter about the glass's. Springs kept the hot anions from pairing. So fast a quench leaves more disorder than a real glass has, and the composition may really crystallise or unmix. VASP then calculated the cells in r²SCAN+rVV10 at one k-point, without spin. A cell counts as relaxed if no force is over 0.15 eV/Å. A learned potential proposes how the ions follow a strain or a field, and directions in which it slides are pinned. That can leave one cell's modulus a fifth too high. The moduli are Voigt's averages, an upper bound. Neighbours are counted within 1.32 times the cation's usual distance to its three nearest anions, and their means are over the cations. The mean bond length averages each kind of bond's median. The formation energy is from the elements' crystals and molecules, whose runs had their own cutoff and k-meshes, with no correction. The electrons' responses are plain r²SCAN's. The spectrum is of independent electrons on a finer mesh, with the empty bands raised by HSE06's shift. Tauc's line is fitted where α is 30,000 to 200,000 per cm, and no gap is given where it ends well below the cells' lowest transitions. The index is at 633 nm, from ε∞ in a finite field, with that spectrum's dispersion.", "check_against_measurements": {"summary": "Against measurements on dense films and bulk glasses of oxides and oxynitrides, this method's mean error, and its root-mean-square error in a change, were: density 1% low and 5% (45 cases); Young's modulus 18% low and 21% (29 cases); index 1% high and 3% (34 cases); dielectric constant κ 3% low and 37% (76 cases); Tauc gap 13% low and 23% (31 cases, and 1 with no value). Over amorphous materials of all sorts, they were 1% high and 2% for 50 bond lengths, and 1% high and 13% for 53 coordination numbers. No formation energy or thermal conductivity was compared.", "properties": {"density": {"bar": "met", "least_change_taken_as_resolved": "12%"}, "Young's modulus": {"bar": "missed, with an error in a change of 21% (23% among films), against a bar of 11% and 64% for predicting no change", "least_change_taken_as_resolved": "26%"}, "refractive index": {"bar": "missed, with an error in a change of 4.1% among films, against a bar of 3.5% and 19% for predicting no change", "least_change_taken_as_resolved": "7%"}, "dielectric constant κ": {"bar": "missed, with an error in a change of 37% (45% among films), against a bar of 15% and 90% for predicting no change", "least_change_taken_as_resolved": "57%"}, "Tauc gap": {"bar": "missed, with an error in a change of 23%, against a bar of 9% and 39% for predicting no change", "least_change_taken_as_resolved": "26%"}, "mean bond length": {"bar": "missed, with an error in a change of 2.7% among films, against a bar of 2% and 22% for predicting no change", "least_change_taken_as_resolved": "4%"}, "mean coordination number": {"bar": "missed, with an error in a change of 13% (15% among films), against a bar of 10% and 69% for predicting no change", "least_change_taken_as_resolved": "17%"}}}, "atoms_in_the_cell": {"Hf": 14, "O": 68, "Ta": 16}, "density_g_per_cm3": 8.205, "youngs_modulus_gpa": 120.117, "mean_coordination": 5.867, "mean_bond_length_angstrom": 2.027, "formation_energy_ev_per_atom": -3.327, "static_dielectric_constant": 16.586, "refractive_index": 2.066, "tauc_gap_ev": 4.909, "bulk_modulus_gpa": 92.856, "shear_modulus_gpa": 46.76, "electronic_dielectric_constant": 4.123, "hse06_gap_between_levels_at_gamma_ev": 4.809, "failures": [], "structure_from_the_learned_potential": {"cubic_cell_side_angstrom": 11.008, "positions_angstrom": {"Hf": [[3.087, 4.389, 8.666], [10.854, 4.341, 6.979], [6.664, 0.487, 3.62], [4.073, 10.582, 1.166], [7.351, 0.248, 0.608], [9.63, 1.064, 6.396], [9.443, 8.155, 10.433], [4.791, 7.975, 9.431], [8.196, 4.993, 1.583], [9.747, 1.298, 2.619], [0.381, 4.831, 3.238], [6.663, 7.999, 1.113], [6.067, 4.862, 9.589], [5.319, 5.378, 3.342]], "O": [[8.379, 10.942, 2.447], [5.02, 4.001, 7.692], [1.128, 7.983, 6.961], [0.391, 9.032, 3.796], [7.941, 8.348, 2.825], [6.891, 3.134, 5.753], [5.982, 10.219, 2.05], [2.76, 9.914, 2.783], [5.923, 9.571, 8.757], [6.677, 1.805, 1.889], [9.078, 1.478, 0.461], [2.413, 10.589, 0.084], [5.727, 6.939, 4.489], [2.077, 3.882, 3.485], [7.42, 3.27, 9.132], [2.088, 1.352, 3.592], [10.757, 6.693, 9.911], [2.769, 8.393, 9.272], [6.681, 7.869, 6.679], [5.326, 0.815, 10.989], [4.494, 3.807, 2.218], [9.622, 3.389, 2.837], [4.803, 8.788, 0.312], [10.665, 0.675, 4.44], [6.171, 6.855, 10.389], [4.214, 8.604, 7.174], [3.75, 6.551, 2.658], [9.502, 6.09, 2.979], [1.82, 8.109, 1.298], [3.876, 1.55, 1.875], [4.315, 6.02, 8.987], [1.095, 6.622, 3.714], [7.209, 4.265, 3.329], [9.325, 4.07, 0.076], [5.183, 1.653, 4.256], [3.267, 2.208, 5.708], [2.822, 2.4, 8.376], [9.694, 1.37, 8.422], [7.932, 5.408, 5.513], [10.018, 6.21, 7.083], [7.823, 9.326, 0.034], [0.543, 2.115, 6.676], [3.44, 8.292, 4.709], [0.366, 5.109, 1.296], [10.911, 9.557, 10.232], [1.788, 4.527, 10.137], [9.042, 8.25, 8.26], [8.359, 1.65, 4.349], [0.294, 0.097, 1.969], [4.525, 3.544, 10.271], [9.201, 3.047, 6.457], [8.453, 6.746, 0.509], [10.41, 4.453, 4.969], [6.489, 6.212, 1.96], [4.516, 4.109, 4.777], [9.35, 8.062, 5.28], [1.735, 4.773, 7.274], [5.301, 1.19, 7.294], [10.57, 10.247, 6.79], [7.531, 0.775, 9.607], [6.645, 4.079, 0.481], [10.248, 8.503, 1.443], [7.425, 5.692, 8.337], [2.199, 10.853, 8.248], [10.378, 3.821, 8.935], [7.883, 0.03, 6.78], [5.979, 9.977, 4.811], [2.137, 10.603, 5.76]], "Ta": [[2.181, 1.365, 7.031], [1.327, 10.706, 4.038], [8.965, 2.494, 9.712], [8.054, 6.578, 6.913], [6.61, 0.131, 8.11], [3.49, 2.618, 3.593], [8.513, 3.695, 4.681], [5.22, 2.666, 0.813], [10.302, 8.448, 6.846], [0.918, 9.708, 0.769], [0.028, 4.982, 10.488], [5.242, 8.413, 5.45], [2.454, 7.763, 3.107], [2.466, 9.123, 7.632], [9.663, 7.946, 3.194], [5.181, 2.887, 6.206]]}}, "structure_relaxed_by_dft": {"cubic_cell_side_angstrom": 10.947, "positions_angstrom": {"Hf": [[3.06, 4.392, 8.677], [10.804, 4.33, 6.929], [6.639, 0.459, 3.634], [4.055, 10.516, 1.135], [7.347, 0.212, 0.632], [9.604, 1.06, 6.379], [9.384, 8.097, 10.342], [4.767, 7.951, 9.288], [8.208, 4.947, 1.57], [9.695, 1.295, 2.601], [0.364, 4.821, 3.2], [6.579, 7.924, 1.054], [6.061, 4.822, 9.512], [5.336, 5.359, 3.327]], "O": [[8.358, 10.832, 2.476], [5.02, 4.029, 7.66], [1.112, 7.918, 6.901], [0.378, 8.936, 3.79], [7.791, 8.293, 2.769], [6.839, 3.086, 5.718], [5.929, 10.167, 2.059], [2.747, 9.819, 2.743], [5.926, 9.581, 8.707], [6.674, 1.782, 1.892], [9.078, 1.437, 0.504], [2.383, 10.555, 0.079], [5.769, 6.935, 4.455], [2.034, 3.816, 3.317], [7.344, 3.15, 9.032], [2.119, 1.294, 3.571], [10.712, 6.673, 9.731], [2.737, 8.348, 9.249], [6.425, 7.641, 6.865], [5.338, 0.799, 10.892], [4.514, 3.79, 2.203], [9.553, 3.396, 2.795], [4.771, 8.747, 0.252], [10.62, 0.669, 4.435], [6.179, 6.838, 10.243], [4.132, 8.679, 7.155], [3.816, 6.56, 2.576], [9.409, 6.101, 3.031], [1.777, 8.017, 1.271], [3.874, 1.537, 1.842], [4.293, 6.0, 8.924], [1.195, 6.519, 3.768], [7.171, 4.243, 3.313], [9.28, 3.985, 0.047], [5.157, 1.631, 4.234], [3.226, 2.242, 5.647], [2.842, 2.417, 8.342], [9.738, 1.342, 8.396], [7.862, 5.365, 5.534], [9.973, 6.222, 6.955], [7.77, 9.247, 0.024], [0.557, 2.161, 6.612], [3.45, 8.246, 4.671], [0.172, 5.238, 1.29], [10.857, 9.49, 10.131], [1.769, 4.486, 10.171], [8.933, 8.195, 8.177], [8.327, 1.643, 4.318], [0.303, 0.078, 1.986], [4.5, 3.55, 10.218], [9.14, 3.029, 6.454], [8.454, 6.661, 0.472], [10.351, 4.406, 4.927], [6.479, 6.128, 1.889], [4.474, 4.117, 4.739], [9.178, 8.093, 5.222], [1.731, 4.775, 7.262], [5.183, 1.206, 7.269], [10.528, 10.18, 6.777], [7.585, 0.743, 9.595], [6.658, 4.024, 0.444], [10.152, 8.474, 1.411], [7.6, 5.558, 8.405], [2.094, 10.852, 8.265], [10.301, 3.823, 8.856], [7.822, 0.103, 6.765], [6.018, 9.895, 4.869], [2.141, 10.556, 5.757]], "Ta": [[2.174, 1.377, 7.006], [1.321, 10.623, 4.024], [8.92, 2.443, 9.663], [7.979, 6.528, 6.951], [6.558, 0.224, 8.103], [3.481, 2.604, 3.549], [8.458, 3.672, 4.669], [5.229, 2.646, 0.797], [10.223, 8.371, 6.765], [0.902, 9.636, 0.755], [10.946, 4.982, 10.4], [5.204, 8.354, 5.47], [2.467, 7.698, 3.066], [2.365, 9.122, 7.63], [9.52, 7.953, 3.17], [5.119, 2.89, 6.182]]}}, "run_times": ["melt and quench on the learned potential PET-MAD-S 1.6 (with VASP's single points, to correct its pressure), 3 runs (102 atoms): 6,448 to 11,644 s each on 4 vCPUs (AMD EPYC).", "r²SCAN+rVV10 relaxation in VASP, 6 runs (98 to 102 atoms): 469 to 3,052 s each on 16 vCPUs (AMD EPYC, Intel Xeon).", "r²SCAN response to a field in VASP, 4 runs (98 to 102 atoms): 1,557 to 2,484 s each on 16 vCPUs (AMD EPYC, Intel Xeon).", "r²SCAN response to a field in VASP (again, by damped steps, as the Born charges had missed their sum rule) (102 atoms): 4,339 s on 16 vCPUs (AMD EPYC).", "r²SCAN+rVV10 force constants in VASP, 4 runs (98 to 102 atoms): 598 to 885 s each on 16 vCPUs (AMD EPYC, Intel Xeon).", "r²SCAN+rVV10 elastic constants in VASP, 6 runs (98 to 102 atoms): 880 to 1,564 s each on 16 vCPUs (AMD EPYC).", "HSE06 levels in VASP, 4 runs (98 to 102 atoms): 168 to 384 s each on 16 vCPUs (AMD EPYC, Intel Xeon).", "r²SCAN optical spectrum in VASP, 4 runs (98 to 102 atoms): 570 to 826 s each on 16 vCPUs (AMD EPYC, Intel Xeon).", "melt and quench on the learned potential PET-MAD-S 1.6, 3 runs (98 to 102 atoms): 4,179 to 4,637 s each on 4 vCPUs (Intel Xeon)."]}